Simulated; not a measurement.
{"material": "amorphous SiO₂/largely crystalline HfO₂ with an oxide layer of 50% Lu and 50% Y", "family": "dipole layers between amorphous silica and largely crystalline hafnia", "design": {"dopant": "Lu", "codopant": "Y", "share": 50}, "added_cations_1e14_per_cm2": {"Lu": 3.63, "Y": 3.63}, "method": "Learned potentials made this structure. NEP89 quenched the two films, and PET-MAD relaxed them, and then, with every mass set to 25 u, melted the middle of the stack at 5000 K, held it at 3200 K for 4.5 ps, cooled it to 1400 K in 9 ps and then to 100 K, and relaxed it. r²SCAN at 500 eV (PAW, Γ point, dipole correction) then relaxed it for up to 12 steps, towards 0.12 eV/Å. Atoms tagged 0 stayed where the potentials put them, and those tagged 2 moved as one body. The undoped stacks' and crystalline oxides' values were calculated beforehand in the DFT code, with the same PAW files. A threshold shift is the vacuum step of a blank, which is the same stack with a layer of HfO₂, less this stack's.", "check_against_measurements": "This method missed its check: for six elements, differences between mean shifts were 0.32 V off, where 0.25 was allowed and predicting no change gives 0.44. That supports a large change's direction, and not its size. The other quantities are unchecked. No measured shift was compared for Lu. Measured with Y alone, in other stacks: −0.14 V for 0.1 nm of its oxide, and −0.22 V for 0.7 nm (Zheng et al., IEEE Transactions on Electron Devices, 2022).", "limits": "There is no silicon channel, gate metal or fixed charge, and the layer was put at the interface by hand. The potentials have no explicit long-range electrostatics. PET-MAD's energies favour large dipoles more than r²SCAN's do, so it probably exaggerates differences between layers. The slab's free faces can set its gap. The melt's height is fixed by an assumed volume for each oxide, which the added thickness mostly repeats.", "note": "This is one small glass. Its step scatters from glass to glass by 0.6 to 1.2 V, depending on the layer, so only the mean of many is a prediction. A state's shares are as the DFT code divides it among the atoms, and another division would give other shares.", "zero_of_the_shifts": "The blank only adds HfO₂ to HfO₂, which should shift nothing, yet its vacuum step lies 0.26 ± 0.05 V from that of the stack with no layer, for an unknown cause. So the zero of these shifts is unsure by about that much, and those from the blank were mostly more negative than the measured ones.", "threshold_shift_of_all_cells_V": {"mean": -0.373, "standard_error": 0.077, "cells": 128, "mean_from_the_stack_with_no_layer": -0.108}, "r2SCAN": {"vacuum_step_hafnia_less_silica_eV": -0.841, "slab_gap_eV": 4.092, "highest_filled_state_shares": {"Si": 0.0, "O": 0.93, "Hf": 0.04, "Y": 0.01, "Lu": 0.02}, "lowest_empty_state_shares": {"Si": 0.0, "O": 0.39, "Hf": 0.61, "Y": 0.0, "Lu": 0.0}, "threshold_shift_V": -0.578, "largest_force_left_eV_per_angstrom": 0.395, "dopants": {"Lu": {"effective_coordination_number": 4.95, "oxygen_bond_angstrom": 2.189, "share_of_its_oxygens_on_Si": 0.62, "share_of_its_oxygens_on_Hf": 0.38}, "Y": {"effective_coordination_number": 5.48, "oxygen_bond_angstrom": 2.271, "share_of_its_oxygens_on_Si": 0.41, "share_of_its_oxygens_on_Hf": 0.53}}, "Si_O_Si_bridges": 41, "oxygens_on_one_Si": 14, "O_O_bonds": 0}, "structure_from_the_learned_potentials": {"cell_angstrom": [10.5, 10.5, 29.0], "elements": "Si O O Si Si Si Si O O Si Si O Si O O O O O O Si O O Si O O O O Si O Si O Si O O O O O O Si O O O Si O Si O Si Si O Si O Si Si O O Si O O O O O O O Si O Si O O O O O O O O O Hf Hf Hf O O O Hf O Hf O Hf O Hf Hf Hf O O O Hf O O Hf Hf O O Hf Hf O O O Hf O O Hf O O Hf O O O O O Hf Hf O O Hf O O Hf O O Hf Hf O O O O O O O O O O O Hf O O O O O O O Y O Y O O O Lu O O O Lu O Lu Y Lu Y", "tags": "00011000001101010111011001100101111101110100111110001101111001001010101012121222221222212211211211212121112211121121212211221222211121121121112211111111111111111111", "positions_angstrom": [[0.76, 0.581, 5.872], [4.452, 4.374, 8.038], [8.65, 3.185, 6.761], [2.76, 3.08, 14.034], [9.643, 4.584, 10.559], [4.683, 7.5, 6.571], [5.706, 1.906, 5.964], [0.191, 9.733, 6.579], [2.17, 0.05, 5.22], [8.631, 1.666, 6.172], [6.088, 5.971, 10.31], [3.611, 8.708, 10.509], [9.533, 9.768, 7.721], [1.014, 5.837, 13.919], [4.379, 6.017, 5.959], [7.716, 6.502, 13.994], [1.183, 1.844, 6.797], [1.293, 1.562, 10.345], [6.367, 6.555, 11.775], [6.343, 0.321, 10.967], [5.341, 3.475, 5.7], [5.654, 10.334, 9.546], [6.982, 3.282, 11.431], [3.704, 10.429, 7.475], [3.813, 7.754, 7.927], [1.662, 10.032, 14.844], [0.634, 4.074, 11.058], [9.352, 4.511, 7.365], [2.787, 3.875, 6.061], [0.714, 4.829, 15.16], [4.206, 8.718, 5.581], [8.693, 10.362, 12.519], [9.72, 6.125, 11.151], [6.45, 3.27, 12.962], [5.497, 0.383, 12.29], [3.066, 10.293, 12.7], [7.197, 1.58, 5.422], [2.319, 7.791, 12.725], [3.587, 3.415, 9.108], [8.541, 3.776, 11.38], [8.646, 0.603, 7.414], [3.148, 3.774, 10.656], [1.56, 3.396, 7.009], [2.054, 3.38, 8.554], [3.464, 7.4, 9.5], [3.84, 4.233, 13.962], [2.62, 9.068, 11.766], [1.799, 2.904, 11.102], [2.051, 6.738, 9.85], [7.62, 7.162, 7.72], [9.89, 1.242, 5.179], [4.726, 0.668, 8.505], [3.096, 0.057, 14.307], [2.046, 2.611, 12.643], [8.622, 8.436, 7.717], [0.368, 0.224, 10.511], [7.142, 6.687, 9.23], [3.988, 1.853, 9.348], [6.224, 4.335, 10.402], [9.582, 4.357, 8.961], [0.354, 4.46, 6.73], [1.204, 9.481, 11.082], [4.675, 0.869, 5.245], [4.265, 4.461, 6.414], [10.193, 10.123, 9.164], [3.661, 10.243, 5.849], [4.588, 6.308, 9.905], [8.454, 5.859, 7.136], [9.634, 4.746, 15.473], [5.608, 1.663, 7.582], [6.97, 1.813, 10.711], [6.298, 7.531, 6.833], [2.478, 5.345, 19.42], [6.543, 1.548, 23.819], [7.986, 6.218, 17.893], [5.105, 1.547, 22.293], [5.903, 1.578, 18.098], [10.36, 5.043, 22.289], [6.217, 10.296, 22.006], [8.988, 5.042, 23.757], [3.691, 6.803, 21.814], [10.355, 1.547, 22.29], [10.029, 1.499, 16.344], [5.102, 8.549, 22.299], [3.689, 10.3, 21.811], [7.69, 10.296, 23.391], [8.949, 3.287, 21.806], [3.842, 6.9, 19.682], [7.693, 6.795, 23.391], [7.694, 3.292, 23.389], [4.832, 10.272, 17.961], [2.586, 8.313, 17.014], [3.732, 8.552, 23.771], [0.858, 4.953, 18.357], [7.549, 5.106, 19.994], [8.943, 6.797, 21.806], [3.641, 10.122, 19.601], [8.674, 10.061, 19.719], [1.291, 8.548, 23.818], [10.14, 4.935, 20.14], [2.44, 6.797, 23.396], [8.673, 3.447, 19.745], [6.226, 3.296, 21.998], [9.976, 1.602, 20.023], [10.178, 8.574, 20.195], [3.579, 3.477, 19.628], [0.976, 3.295, 21.998], [6.549, 5.043, 23.819], [0.43, 1.524, 18.197], [4.235, 7.087, 15.114], [4.977, 6.792, 18.003], [2.442, 3.295, 23.392], [6.771, 8.341, 16.142], [1.901, 0.172, 18.623], [0.969, 6.797, 22.005], [4.868, 8.59, 20.23], [0.967, 10.298, 22.005], [8.826, 6.822, 19.663], [2.438, 10.298, 23.395], [8.984, 8.547, 23.761], [7.659, 8.426, 19.558], [4.887, 8.435, 16.479], [3.733, 1.548, 23.767], [3.698, 3.294, 21.81], [6.283, 5.14, 18.163], [6.218, 6.798, 22.007], [1.296, 5.044, 23.818], [10.354, 8.548, 22.291], [5.109, 5.044, 22.294], [10.406, 8.269, 16.032], [9.912, 10.106, 18.083], [2.415, 8.352, 19.631], [8.94, 10.298, 21.804], [4.892, 5.066, 20.13], [4.466, 1.557, 20.0], [6.544, 8.546, 23.821], [1.867, 2.996, 18.626], [6.581, 4.872, 16.126], [1.291, 1.55, 23.82], [7.331, 1.025, 19.367], [0.96, 8.656, 18.199], [4.812, 3.378, 18.09], [3.737, 5.046, 23.763], [8.983, 1.542, 23.764], [1.439, 5.535, 16.458], [9.776, 0.673, 11.625], [0.03, 6.822, 18.394], [6.633, 1.635, 16.234], [5.955, 1.316, 14.136], [9.888, 3.471, 18.057], [8.396, 3.126, 16.284], [8.174, 0.724, 13.785], [7.6, 9.764, 11.399], [4.402, 9.928, 15.033], [1.369, 6.151, 11.734], [3.476, 1.667, 14.522], [9.342, 9.038, 13.22], [1.458, 3.39, 14.973], [8.245, 7.351, 12.261], [7.332, 3.273, 18.218], [2.033, 7.529, 15.098], [8.475, 6.963, 15.938], [10.062, 10.175, 15.202], [5.644, 5.537, 14.225]]}, "structure_after_r2SCAN": {"cell_angstrom": [10.5, 10.5, 29.0], "elements": "Si O O Si Si Si Si O O Si Si O Si O O O O O O Si O O Si O O O O Si O Si O Si O O O O O O Si O O O Si O Si O Si Si O Si O Si Si O O Si O O O O O O O Si O Si O O O O O O O O O Hf Hf Hf O O O Hf O Hf O Hf O Hf Hf Hf O O O Hf O O Hf Hf O O Hf Hf O O O Hf O O Hf O O Hf O O O O O Hf Hf O O Hf O O Hf O O Hf Hf O O O O O O O O O O O Hf O O O O O O O Y O Y O O O Lu O O O Lu O Lu Y Lu Y", "tags": "00011000001101010111011001100101111101110100111110001101111001001010101012121222221222212211211211212121112211121121212211221222211121121121112211111111111111111111", "positions_angstrom": [[0.76, 0.581, 5.872], [4.452, 4.374, 8.038], [8.65, 3.185, 6.761], [2.958, 2.462, 14.012], [9.743, 4.425, 10.555], [4.683, 7.5, 6.571], [5.706, 1.906, 5.964], [0.191, 9.733, 6.579], [2.17, 0.05, 5.22], [8.631, 1.666, 6.172], [6.16, 5.975, 10.255], [3.484, 8.603, 10.412], [9.533, 9.768, 7.721], [1.443, 5.189, 13.674], [4.379, 6.017, 5.959], [8.091, 6.104, 13.691], [1.183, 1.844, 6.797], [1.435, 1.3, 10.266], [6.507, 6.464, 11.732], [6.297, 0.359, 10.904], [5.341, 3.475, 5.7], [5.603, 10.268, 9.518], [7.024, 3.255, 11.143], [3.704, 10.429, 7.475], [3.813, 7.754, 7.927], [1.899, 9.32, 14.866], [0.637, 3.691, 11.057], [9.352, 4.511, 7.365], [2.787, 3.875, 6.061], [0.946, 4.254, 14.896], [4.206, 8.718, 5.581], [8.625, 10.501, 12.518], [9.96, 5.932, 11.148], [6.42, 3.354, 12.613], [5.37, 0.589, 12.155], [3.116, 9.911, 12.675], [7.197, 1.58, 5.422], [2.323, 7.425, 12.568], [3.587, 3.427, 9.102], [8.584, 3.645, 11.281], [8.646, 0.603, 7.414], [3.113, 3.765, 10.665], [1.56, 3.396, 7.009], [2.054, 3.38, 8.554], [3.457, 7.296, 9.436], [4.265, 3.366, 14.047], [2.532, 8.791, 11.716], [1.895, 2.625, 11.073], [2.097, 6.505, 9.663], [7.62, 7.162, 7.72], [9.89, 1.242, 5.179], [4.726, 0.668, 8.505], [3.28, -0.563, 14.284], [2.325, 2.197, 12.535], [8.622, 8.436, 7.717], [0.391, 0.069, 10.524], [7.186, 6.776, 9.241], [4.008, 1.875, 9.355], [6.34, 4.355, 10.127], [9.582, 4.357, 8.961], [0.354, 4.46, 6.73], [1.076, 9.26, 11.168], [4.675, 0.869, 5.245], [4.265, 4.461, 6.414], [10.199, 10.028, 9.167], [3.661, 10.243, 5.849], [4.636, 6.291, 9.922], [8.454, 5.859, 7.136], [9.854, 4.162, 15.103], [5.608, 1.663, 7.582], [6.948, 1.796, 10.449], [6.298, 7.531, 6.833], [2.62, 4.661, 19.076], [6.718, 0.87, 23.356], [8.084, 5.554, 17.51], [5.28, 0.869, 21.83], [6.108, 0.944, 17.735], [10.536, 4.365, 21.826], [6.392, 9.618, 21.544], [9.163, 4.364, 23.294], [3.866, 6.125, 21.351], [10.53, 0.869, 21.828], [10.281, 0.899, 15.939], [5.278, 7.871, 21.836], [3.864, 9.622, 21.348], [7.866, 9.618, 22.928], [9.125, 2.609, 21.343], [3.938, 6.272, 19.154], [7.868, 6.117, 22.929], [7.869, 2.614, 22.926], [5.122, 9.591, 17.609], [2.903, 7.415, 17.016], [3.907, 7.874, 23.308], [0.998, 4.265, 18.028], [7.704, 4.347, 19.553], [9.118, 6.119, 21.344], [3.831, 9.454, 19.195], [8.873, 9.413, 19.262], [1.466, 7.87, 23.356], [10.284, 4.253, 19.724], [2.616, 6.119, 22.933], [8.804, 2.651, 19.276], [6.401, 2.618, 21.535], [10.244, 0.901, 19.586], [10.363, 7.959, 19.741], [3.767, 2.833, 19.203], [1.152, 2.617, 21.535], [6.724, 4.365, 23.356], [0.682, 0.884, 17.768], [4.468, 6.503, 14.837], [5.234, 6.094, 17.586], [2.617, 2.617, 22.93], [7.09, 7.636, 15.805], [2.112, -0.516, 18.17], [1.145, 6.119, 21.542], [5.04, 7.892, 19.749], [1.143, 9.62, 21.542], [8.935, 6.108, 19.244], [2.613, 9.62, 22.932], [9.159, 7.869, 23.299], [7.857, 7.797, 19.114], [5.246, 7.818, 16.222], [3.908, 0.87, 23.305], [3.874, 2.616, 21.347], [6.449, 4.418, 17.746], [6.393, 6.12, 21.545], [1.472, 4.366, 23.356], [10.53, 7.87, 21.828], [5.284, 4.366, 21.832], [10.721, 7.48, 15.723], [10.106, 9.429, 17.571], [2.526, 7.76, 19.477], [9.115, 9.62, 21.342], [5.056, 4.423, 19.648], [4.666, 0.897, 19.569], [6.719, 7.868, 23.359], [2.072, 2.338, 18.2], [6.846, 4.145, 15.651], [1.466, 0.872, 23.357], [7.635, 0.536, 19.056], [1.147, 7.965, 17.978], [4.983, 2.698, 17.647], [3.912, 4.368, 23.301], [9.158, 0.864, 23.301], [1.638, 4.959, 16.197], [9.822, 0.628, 11.594], [0.124, 6.134, 18.019], [6.714, 1.0, 15.875], [5.803, 1.613, 13.946], [10.067, 2.783, 17.644], [8.603, 2.393, 15.725], [8.086, 1.102, 13.549], [7.546, 9.868, 11.4], [4.572, 9.212, 14.86], [1.658, 5.7, 11.542], [3.526, 1.031, 14.606], [9.172, 9.128, 13.257], [1.639, 2.787, 14.876], [8.436, 7.259, 12.14], [7.528, 2.6, 17.7], [2.311, 6.912, 14.966], [8.848, 6.248, 15.669], [10.284, 9.448, 15.142], [5.963, 5.193, 13.938]]}, "run_times": ["melt and quench of 2 cells with the learned potential PET-MAD, 64 runs (164 atoms): 2,047 to 5,212 s each on 4 vCPUs (AMD EPYC, Intel Xeon).", "r²SCAN relaxation, 128 runs (164 atoms): 135 to 1,045 s each on 16 vCPUs (AMD EPYC, Intel Xeon).", "HSE06 single point, 4 runs (164 atoms): 810 to 1,024 s each on 16 vCPUs (Intel Xeon)."]}